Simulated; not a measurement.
{"formula": "BiFePaO5", "space_group": "C2/c", "property": "refractive index and optical absorption", "method": {"name": "r²SCAN+U by independent particles, moved to HSE06's gap, without excitons, local fields, phonons or spin–orbit coupling", "program": "dft", "known_error": "We have no test on magnets, and in our tests on 54 other crystals with direct gaps over 1.2 eV, it missed the refractive index measured below the gap by 3% on average."}, "notes": ["Spin–orbit coupling, which is left out, narrows the band gap by an estimated 0.36 eV, and may move the onsets by as much. A solar cell's efficiency could be far from this one.", "The onsets share the error of HSE06's gap. In our tests on 44 magnetic insulators of 3d metals, HSE06 missed the measured gap, mostly an edge of absorption, by 0.7 eV on average, and was usually too wide.", "Coordinates of k are in the reciprocal axes of the conventional cell.", "The remaining notes are on the crystal's structure and ground state.", "Few compounds of Pa have been made, so a missing competing phase is likelier than usual.", "In our tests on oxides, the gap in r²SCAN with a U missed measured ones by 0.5 eV on average, and was about as often too wide as too narrow.", "With spin–orbit coupling a gap in r²SCAN+U is usually too narrow, so it needn't be nearer the real one than the gap without.", "r²SCAN+U can choose the wrong magnetic order, or give one to a crystal that really has none."], "structure": {"cell": {"a": 7.145, "b": 9.972, "c": 6.608, "beta": 93.53}, "sites": [["Bi", "4a", 0, 0, 0], ["Fe", "4e", 0, 0.2669, 0.25], ["Pa", "4e", 0, 0.6033, 0.25], ["O", "4e", 0, 0.8231, 0.25], ["O", "8f", 0.0887, 0.4003, 0.0693], ["O", "8f", 0.1869, 0.1149, 0.2708]], "relaxed_in": "r²SCAN+U (U = 2.5 eV on Fe)", "starting_structure": "a calculated one from the Alexandria database"}, "values": {"refractive_index_at_long_wavelengths": 2.34, "electronic_permittivity": 5.47, "refractive_index_at_589_nm": 2.48, "refractive_index_at_589_nm_by_polarisation": {"at 4° from a": 2.34, "along b": 2.47, "nearly perpendicular to the ab plane": 2.62}, "birefringence_at_long_wavelengths": 0.229, "birefringence_at_589_nm": 0.289, "abbe_number": null, "onset_of_direct_absorption_at_1_per_μm_eV": 2.53, "onset_above_band_gap_eV": 0.13, "onset_of_direct_absorption_at_10_per_μm_eV": 3.76, "direct_absorption_at_589_nm_per_μm": 0, "efficiency_of_an_ideal_solar_cell_0.5_μm_thick_by_direct_absorption_percent": 11.0}, "ground_state": {"method": "r²SCAN+U", "program": "dft", "energy_above_hull_meV_per_atom": 201, "magnetic_order": "antiferromagnetic"}, "notes_on_the_results": {"notes": ["Every transition is moved up by 0.66 eV, which makes the least direct gap 2.49 eV, as in HSE06. The band gap in HSE06 is 2.40 eV, and without phonons nothing is absorbed between the two.", "The transition across r²SCAN+U's least direct gap, at a point near k = (0.35, 0.01, 0.22), is forbidden or nearly so: its Kane energy 2|p|²/m is under 0.01 eV. No transition at that point up to 3.0 eV higher has a mean Kane energy of 1 eV.", "Some polarisation reaches 1 per μm at 2.51 eV, and at 2.67 eV all of them do, a spread of 0.16 eV. The first polarisation lies at 17° from c and the last at 20° from a, 84° apart.", "Up to 9 eV, the mean ε₂, smoothed by 0.1 eV, has peaks of 0.71 at 2.7 eV, 6.6 at 5.7 eV and 6.6 at 6.6 eV.", "The mean index rises by 0.2276 from 656 to 486 nm, for an Abbe number of 6.5, which doesn't count, since the crystal absorbs at or near those wavelengths.", "Sunlight (AM1.5G) offers 7.5 mA/cm² above the band gap of 2.40 eV, of which a film 500 nm thick on a mirror, with no reflection at its front, absorbs 5.7 by direct transitions. With only the radiative loss of a perfect absorber with that gap, a film's efficiency would be 11.0%.", "In a magnet one shift for all transitions is crude, and those within an ion's own shell, which colour many such crystals, are missing. If p, d or f levels of Bi and Pa form a band edge, spin–orbit coupling mixes them, which can brighten a weak or forbidden transition, though not one that parity forbids, and can shrink the spread between polarisations. r²SCAN+U misplaces the f levels of Pa, so the transitions from or to them are unreliable."]}, "run_times": {"this_property": ["HSE06 single point with band energies (16 atoms, 30 k-points, bands at 8 k-points, spin-polarised): 9.2 min on 16 vCPUs (Intel Xeon).", "r²SCAN+U single point with independent-particle optics, 2 runs (16 atoms, 180 k-points, spin-polarised): 65 s (1 k-point for the optics, 58 empty bands) and 21 min (84 empty bands, k·p interpolation between the k-points) on 16 vCPUs.", "Together these used 8.4 vCPU-hours."]}}